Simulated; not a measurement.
{"formula": "Pt2Te", "space_group": "P6_3/mmc", "property": "shifts of the vibrations at Γ with pressure", "method": {"name": "harmonic modes at Γ, from force constants by perturbation theory in r²SCAN, in cells with 2% less and more volume, with the shape and atoms relaxed", "program": "The DFT code, with our own scripts for the modes and their slopes", "known_error": "In our only test on a metal, Sb, the slope was nearly twice the measured one, while in 14 insulators without moments, half of 62 measured slopes, all under 10 cm⁻¹ per GPa, were met within 0.4."}, "notes": ["A Grüneisen parameter is −d ln ν/d ln V, and a slope is that times the frequency over the bulk modulus, both at zero pressure and 0 K.", "In our tests, two codes' Grüneisen parameters differed by up to 0.15 for lines above 170 cm⁻¹, and mostly by up to 0.4 for those from 90 to 150, and none under 90 was compared. For a line near 90 cm⁻¹ that pressure softens fast, they were −5.9 and −4.4.", "In our tests on 20 non-magnetic metals in r²SCAN, 1.5 times the k-points along each axis changed the highest line's Grüneisen parameter by 3% or less in 18, and by 10 and 14% in the other two.", "The k-points can move a metal's low modes far: in our tests a denser mesh raised one by half in one metal, and made a large imaginary one real in another.", "The values leave out spin–orbit coupling."], "caution": "Some of these results are doubtful; see the notes after them.", "structure": {"cell": {"a": 3.91, "c": 8.866}, "sites": [["Pt", "4f", "1/3", "2/3", 0.0841], ["Te", "2b", 0, 0, 0.25]], "relaxed_in": "r²SCAN", "starting_structure": "a calculated one from the Alexandria database"}, "values": {"highest_mode_slope_cm-1_per_GPa": 2.6, "highest_mode_gruneisen_parameter": 2.6, "least_gruneisen_parameter_of_modes_from_50_cm-1": 2.0, "modes": [{"frequency_cm-1": 52, "symmetry": "E2u", "allowed_in": "neither Raman nor infrared", "gruneisen_parameter": 4.1, "slope_cm-1_per_GPa": 1.3, "kinetic_energy_and_motion": "Pt 100%"}, {"frequency_cm-1": 100, "symmetry": "E2g", "allowed_in": "Raman", "gruneisen_parameter": 2.3, "slope_cm-1_per_GPa": 1.4, "kinetic_energy_and_motion": "Te 51%, Pt 49%"}, {"frequency_cm-1": 116, "symmetry": "B2u", "allowed_in": "neither Raman nor infrared", "gruneisen_parameter": 2.4, "slope_cm-1_per_GPa": 1.7, "kinetic_energy_and_motion": "Pt 100%"}, {"frequency_cm-1": 117, "symmetry": "B1g", "allowed_in": "neither Raman nor infrared", "gruneisen_parameter": 2.0, "slope_cm-1_per_GPa": 1.4, "kinetic_energy_and_motion": "Te 53%, Pt 47%"}, {"frequency_cm-1": 126, "symmetry": "A2u", "allowed_in": "infrared", "gruneisen_parameter": 3.3, "slope_cm-1_per_GPa": 2.5, "kinetic_energy_and_motion": "Te 75%, Pt 25%; stretches Pt–Te"}, {"frequency_cm-1": 133, "symmetry": "E1g", "allowed_in": "Raman", "gruneisen_parameter": 2.7, "slope_cm-1_per_GPa": 2.2, "kinetic_energy_and_motion": "Pt 100%"}, {"frequency_cm-1": 143, "symmetry": "E1u", "allowed_in": "infrared", "gruneisen_parameter": 2.9, "slope_cm-1_per_GPa": 2.5, "kinetic_energy_and_motion": "Te 75%, Pt 25%; stretches Pt–Te"}, {"frequency_cm-1": 146, "symmetry": "A1g", "allowed_in": "Raman", "gruneisen_parameter": 2.6, "slope_cm-1_per_GPa": 2.4, "kinetic_energy_and_motion": "Pt 100%"}, {"frequency_cm-1": 149, "symmetry": "B1g", "allowed_in": "neither Raman nor infrared", "gruneisen_parameter": 2.8, "slope_cm-1_per_GPa": 2.6, "kinetic_energy_and_motion": "Pt 53%, Te 47%; stretches Pt–Te"}, {"frequency_cm-1": 165, "symmetry": "E2g", "allowed_in": "Raman", "gruneisen_parameter": 2.6, "slope_cm-1_per_GPa": 2.6, "kinetic_energy_and_motion": "Pt 51%, Te 49%; stretches Pt–Te"}], "bulk_modulus_GPa": 162, "percent_change_of_axes_for_1_percent_of_volume": {"a": 0.35, "c": 0.3}}, "ground_state": {"method": "r²SCAN", "program": "dft", "energy_above_hull_meV_per_atom": 65, "magnetic_order": "none"}, "notes_on_the_results": {"notes": ["If it's really a metal, free electrons largely hide the infrared lines.", "A separate calculation of its harmonic spectrum, by frozen waves, found no imaginary mode at its own wavevectors."]}, "run_times": {"this_property": ["r²SCAN relaxation in a fixed cell, 5 runs (6 atoms, 1,014 k-points): from 9 s (1 step) to 52 s (2 steps) on 4 vCPUs, summing to 1.7 min.", "r²SCAN DFPT Γ-point phonons with their ground state, 3 runs (6 atoms, 1,014 k-points): 15 to 17 min each on 4 vCPUs (Intel Xeon), summing to 47 min.", "Together these used 3.3 vCPU-hours."]}}